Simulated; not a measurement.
{"property": "capture of carriers at a defect's level", "host": "α-Al₂O₃", "formula": "Al2O3", "space_group": "R-3c", "defect": "Te on a site of O", "symbol": "Te_O", "level": "(-1/-2)", "series": ["Capture at the levels of Te_O in α-Al₂O₃", "Capture at the (-1/-2) level of Te_O in α-Al₂O₃, alone and with a neighbouring defect", "Capture at the (-1/-2) level of defects on a site of O in α-Al₂O₃", "Capture at the (-1/-2) level of Te on an anion's site, in several hosts"], "method": "Every value is calculated by DFT, and not measured, in our plane-wave PAW DFT code. Each is under its method's name: the screened hybrid HSE06; DD-r²SCAN, which is r²SCAN with a share of 1/ε∞ = 0.322 of unscreened exact exchange; the middle-range hybrid HISS; or plain r²SCAN, whose gap is too narrow. The cell has 190 sites, on r²SCAN's lattice, with one mean-value k-point and smooth cutoffs centred on 510 eV (HSE06 and HISS) and 540 eV (DD-r²SCAN and r²SCAN). Each charge's start came from a search of many sites, shapes and spins in r²SCAN and HSE06. HSE06 relaxed those starts. To find two states that a downhill path joins, one charge's structure is then given the other charge and relaxed. Each method relaxed both states at those spins, and followed each along the line through the minima, with closed shells kept unpolarised. Lower electronic states were searched for at both minima's structures, and not at the other points. The points take a looser SCF tolerance than the default, which moved a test's energy by under 0.2 meV. Where the carrier leaves its orbital on the defect, the difference of the two curves is extended as a straight line. Levels have Kumagai and Oba's correction (Phys. Rev. B 89, 195205), and count from that method's own band edges. The ions beyond the cell are added, as a second vibration that a point charge displaces, to the relaxation energies, Huang–Rhys factors, light, barriers and cross-sections. Cross-sections follow Alkauskas, Yan and Van de Walle (Phys. Rev. B 90, 075202), on each method's anharmonic curves. All take HSE06's electron–phonon coupling with the bands within 26 meV of the edge, uncorrected for the cell's charge, and a point charge's Sommerfeld factor at HSE06's harmonic mean mass. That analysis is by our own code. There is no spin–orbit coupling, dispersion term, vibrational entropy or narrowing of the gap by vibrations.", "lab_check": {"result": "This kind missed most of the marks that were set before it was compared with measurements. Only its levels passed. The figures are HSE06's, mostly for Si, Ge and GaN, and no gate oxide or silicon nitride was checked.", "levels": "Passed in HSE06 and DD-r²SCAN, and missed in the other two. 55 of 57 were found, and missed by 0.13 eV on average (10% of the gap), and by up to 0.67. DD-r²SCAN's missed by 0.13, HISS's by 0.18 and r²SCAN's by 0.28. Differences within a host missed by 0.14 eV, which is 90% of their mean size, though those over 0.2 eV had the right sign in 93% of pairs. The only three in oxides (Ga₂O₃ and ZnO) were all about 0.4 eV too shallow (34 to 71% of their depth). HSE06's gaps of GaN and AlN are 8% too narrow, and the other hybrids' 5 to 16% too wide. Oxides' gaps may be further off.", "relaxation_energies": "Missed. 20 were too large by 0.17 eV on average (53% of the measured mean), as an offset and not a factor, and the other hybrids' were larger still. In GaN about 0.07 eV of that comes from how the measured ones are defined. Changes within a host were good to 28%, and those over 0.1 eV had the right sign in 96% of pairs. Ten phonon energies were 37% too low, largely as they leave out the ions beyond the cell.", "light": "Missed. All 16 energies were too low, by 0.45 eV on average (17%; DD-r²SCAN's missed by 12% and HISS's by 11%) and by up to 1.3 in ZnO, though changes over 0.2 eV within a host all had the right sign. Ten widths in GaN were within 11% on average, but their order was unreliable.", "cross_sections": "Missed badly. 30 of 44 got a value. The 16 that release under three times their relaxation energy were off by a median factor of 10, and by up to 10⁵. The other 14 were off by a median factor of about 6,000, and by up to 10¹⁰ or more, nearly all too low, as were all 7 at attractive centres.", "barriers": "Missed. The cross-sections' own had a value for only 11, which missed by 0.02 eV on average, or as much as their size. Of the 16 classical barriers on the curves, 8 were under 0.1 eV, and the rest were 0.12 to 2.3 eV. So a high barrier or a small cross-section here doesn't show that the real capture is slow."}, "known_error": "A random sample, of 69 levels of 25 defects, was repeated in HSE06 in a cell about twice as large, at one k-point. In gaps over 2 eV the levels moved by 0.3% of the gap on average, the relaxation energies by 1.5% of their mean and the barriers by 5% of theirs. In narrower gaps those were 1.3%, 7% and 27%, the last mostly in a few cases. Cross-sections typically moved under twofold, but at worst by over 10⁵ (in Ge). By the later, fuller set of those repeats, about one in nine distances between the minima, and one in seven Huang–Rhys factors, moved by 10% or more. Searching 26 crossings in all coordinates changed their barriers by about 20% of their mean, and lowered 5 by over 0.1 eV. In a small cell, VASP's HSE06 repeated 172 sums of the two relaxation energies to 0.3% of their mean in the wider gaps, and to 0.5% in the narrower. In one more it ended in another electronic state, and was 55% higher. A barrier that rests on an extended curve is rough. Searching 47 defects again, with three times the random moves, found a state that was over 0.1 eV lower at 5 of their 154 stable charges (3%), all in oxides.", "definitions": "Q is the mass-weighted distance along the straight line from the higher charge's minimum (x = 0) to the lower's (x = 1). A charge's relaxation energy is its energy at the other's structure above its own minimum. Its phonon energy is from the cell's curvature along Q about that minimum, and its Huang–Rhys factor counts the phonons in its relaxation. A barrier on the curves is the least classical energy at which the two states meet, with the carrier at its band's edge. Tunnelling or a crossing off the line can make a real activation energy far lower, and a repulsive centre's field adds to it. Marcus's is (released − λ)²/4λ, for the mean relaxation energy λ, where the two are within twofold. A capture is inverted if it releases more than the final charge's relaxation energy. Light's energies are vertical ones, between the level and that band's edge. They're given where they lie in the gap and both charges keep the carrier on the defect, and don't show that it glows. A width is at half height, for a Gaussian. It takes one vibration along the line for all those in the cell, and so is narrower than they would give wherever soft and stiff ones both take part. A cross-section is for direct capture by many phonons alone, into one final structure, and is the coefficient over √(3kT/m), with the density-of-states mass. It leaves out capture through excited or hydrogen-like states, other vibrations, Auger capture and light, so a real one can be far larger. The carrier is taken to be in its band, though many oxides trap holes by themselves. A host's atom between the sites, with an empty site beside it, has sometimes just swung aside by about 1 Å, with its bonds whole. A small v is a vacancy.", "band_gap_eV": {"HSE06": 8.11, "DD-r²SCAN": 10.15, "HISS": 9.45, "r²SCAN": 7.15}, "level_above_valence_band_eV": {"HSE06": 7.64, "DD-r²SCAN": 9.01, "HISS": 8.52, "r²SCAN": 7.01}, "distance_between_the_minima_u½Å": {"HSE06": 1.78, "DD-r²SCAN": 1.8, "HISS": 1.81, "r²SCAN": 1.77}, "longest_move_of_an_atom_Å": {"HSE06": 0.17, "DD-r²SCAN": 0.17, "HISS": 0.17, "r²SCAN": 0.19}, "part_of_each_relaxation_energy_from_ions_beyond_the_cell_eV": 0.39, "states": [{"charge": -1, "net_spin_μB": 1, "structure_in_HSE06": "One Al lies between the sites, with 3 O at 1.79 to 1.84 Å and 1 Te at 2.48 Å. One Te lies on a 4-fold site of O, with 4 Al at 2.29 to 2.48 Å and 6 O at 2.70 to 2.96 Å. A 6-fold site of Al is empty, 1.04 Å from the Al and 1.75 Å from the Te. Those two atoms are 2.48 Å apart.", "relaxation_energy_eV": {"HSE06": 1.84, "DD-r²SCAN": 1.97, "HISS": 2.0, "r²SCAN": 1.81}, "phonon_energy_meV": {"HSE06": 60, "DD-r²SCAN": 62, "HISS": 63, "r²SCAN": 59}, "Huang_Rhys_factor": {"HSE06": 28.0, "DD-r²SCAN": 29.0, "HISS": 29.0, "r²SCAN": 28.0}}, {"charge": -2, "net_spin_μB": 0, "structure_in_HSE06": "One Al lies between the sites, with 3 O at 1.83 to 1.91 Å and 1 Te at 2.52 Å. One Te lies 0.31 Å from a 4-fold site of O, with 4 Al at 2.29 to 2.52 Å and 5 O at 2.68 to 2.79 Å. A 6-fold site of Al is empty, 1.12 Å from the Al and 1.71 Å from the Te. Those two atoms are 2.52 Å apart.", "relaxation_is_a_rough_one_from_an_extended_curve_in": "HSE06 and r²SCAN", "relaxation_energy_eV": {"HSE06": 1.58, "DD-r²SCAN": 1.77, "HISS": 1.84, "r²SCAN": 1.42}, "phonon_energy_meV": {"HSE06": 63, "DD-r²SCAN": 65, "HISS": 66, "r²SCAN": 62}, "Huang_Rhys_factor": {"HSE06": 22.0, "DD-r²SCAN": 25.0, "HISS": 25.0, "r²SCAN": 20.0}}], "electron_capture": {"reaction": "Te_O(-1) + e⁻ → Te_O(-2)", "centre": "repulsive", "energy_released_eV": {"HSE06": 0.47, "DD-r²SCAN": 1.13, "HISS": 0.93, "r²SCAN": 0.14}, "barrier_on_the_curves_eV": {"DD-r²SCAN": 0.07}, "Marcus's_barrier_eV": {"HSE06": 0.23, "DD-r²SCAN": 0.07, "HISS": 0.13, "r²SCAN": 0.34}, "absorbed_light_that_frees_the_carrier_eV": {"HSE06": 2.31, "DD-r²SCAN": 3.1, "HISS": 2.93, "r²SCAN": 1.96}, "direct_multiphonon_cross_section_at_300_K_cm²": {"HSE06": 1.5e-18, "DD-r²SCAN": 3.1e-16, "HISS": 4e-17, "r²SCAN": 1.5e-20}, "its_range_among_the_hybrids_in_decades": 2.3, "in_HSE06": {"coupling_eV_per_u½Å": 0.28, "coupling_taken_at": "Te_O(-2)", "Sommerfeld_factor_at_300_K": 0.011, "coefficient_at_300_K_cm³_per_s": 2.9e-11, "cross_section_cm²": {"150 K": 8.3e-20, "450 K": 1.1e-17}, "its_activation_energy_near_300_K_eV": 0.13}}, "hole_capture": {"reaction": "Te_O(-2) + h⁺ → Te_O(-1)", "centre": "attractive", "energy_released_eV": {"HSE06": 7.64, "DD-r²SCAN": 9.01, "HISS": 8.52, "r²SCAN": 7.01}, "barrier_rests_on_an_extended_curve_in": "HSE06, DD-r²SCAN, HISS and r²SCAN", "barrier_on_the_curves_eV": {"HSE06": "over 2.5", "DD-r²SCAN": "over 2.5", "HISS": "over 2.5", "r²SCAN": "over 2.5"}, "Marcus's_barrier_eV": {"HSE06": "over 2.5", "DD-r²SCAN": "over 2.5", "HISS": "over 2.5", "r²SCAN": "over 2.5"}, "emitted_light_eV": {"HSE06": 5.8, "DD-r²SCAN": 7.05, "HISS": 6.51, "r²SCAN": 5.2}, "its_width_at_0_K_eV": {"HSE06": 0.86, "DD-r²SCAN": 0.89, "HISS": 0.89, "r²SCAN": 0.86}, "doubts_on_the_cross_section": "In HSE06 the capture releases over three times its relaxation energy, where one vibration gives far too little, and other routes usually take over. The coupling along the line is very weak, as it is where symmetry forbids it, so other vibrations, or a band just past the edge, may carry the capture. An attractive centre often captures much faster through its hydrogen-like states.", "direct_multiphonon_cross_section_at_300_K_cm²": {"HSE06": "under 1e-24", "DD-r²SCAN": "under 1e-24", "HISS": "under 1e-24", "r²SCAN": "under 1e-24"}, "in_HSE06": {"coupling_eV_per_u½Å": 0.0018, "coupling_taken_at": "Te_O(-2)", "Sommerfeld_factor_at_300_K": 31.0}}, "agreement_between_methods": {"the_level_lies": {"in the gap's upper half": "HSE06, DD-r²SCAN, HISS and r²SCAN"}, "the_lower_barrier_on_the_curves_is": {"the electron's": "HSE06, DD-r²SCAN, HISS and r²SCAN"}, "the_electron's_capture_is": {"not inverted": "HSE06, DD-r²SCAN, HISS and r²SCAN"}, "the_hole's_capture_is": {"inverted": "HSE06, DD-r²SCAN, HISS and r²SCAN"}, "range_of_λ_among_the_hybrids_as_percent_of_its_mean": 11}, "atoms_in_HSE06": {"orbital_that_takes_the_carrier": "By Löwdin's projections at x = 0.5 and one k-point, which can make like atoms differ, it has 33% on Al1 (mostly p), 20% on Al5 (mostly p), 7% on O7 (mostly p), 7% on O6 (mostly p) and 6% on O8 (mostly p), and 4% on the half of the atoms that is furthest from the defect.", "columns": "atom | place at x = 0, in Å from the defect's middle | move to x = 1, in Å | moments at x = 0 and 1, in μB", "nearest_atoms": ["Al1 | 0.24 -0.35 1.04 | 0.01 -0.01 0.08 | 0.30 0.00", "Te1 | -0.48 0.77 -1.05 | 0.00 -0.03 0.02 | 0.00 0.00", "O1 | 1.19 -1.86 0.85 | 0.01 -0.03 -0.05 | 0.04 0.00", "O2 | 1.13 1.24 1.08 | 0.03 0.08 -0.04 | 0.04 0.00", "O3 | -1.58 -0.61 1.01 | -0.05 -0.02 -0.03 | 0.04 0.00", "O4 | -0.57 -1.88 -1.51 | -0.01 -0.01 -0.02 | 0.00 0.00", "O5 | 1.88 -0.55 -1.56 | 0.01 -0.01 -0.02 | 0.00 0.00", "Al2 | 0.43 2.77 -0.39 | 0.01 -0.04 0.05 | 0.00 0.00", "Al3 | -2.44 0.97 -2.29 | 0.01 -0.01 0.00 | 0.00 0.00", "Al4 | 0.32 -0.62 -2.76 | 0.00 0.00 0.00 | 0.00 0.00", "O6 | -0.75 1.07 3.09 | -0.07 0.12 0.06 | 0.08 0.00", "Al5 | 0.25 -0.43 3.73 | 0.01 0.00 -0.17 | 0.17 0.00", "O7 | 2.05 -0.31 3.09 | 0.15 0.02 0.04 | 0.08 0.00", "O8 | -0.57 -2.02 3.06 | -0.08 -0.11 0.03 | 0.08 0.00", "O9 | 0.96 0.84 5.17 | 0.01 0.02 0.01 | 0.00 0.00", "O10 | -1.22 -0.43 5.16 | -0.02 0.00 0.01 | 0.00 0.00", "O11 | 0.97 -1.69 5.14 | 0.01 0.00 -0.01 | 0.00 0.00"]}, "curves_in_HSE06": {"columns": "x | Q in u½Å | the cell's energy in eV above its own minimum, of Te_O(-1) | of Te_O(-2). Brackets mark a point that the curve leaves out, as one charge's electrons are changing their state there or before it, and a dash one that wasn't obtained.", "points": ["-2.97 | -5.29 | 6.478 | –", "-1.23 | -2.19 | 1.010 | (2.245)", "-0.69 | -1.23 | 0.541 | (1.920)", "-0.32 | -0.56 | 0.129 | (1.551)", "0.00 | 0.00 | 0.000 | (1.102)", "0.25 | 0.45 | 0.087 | 0.704", "0.50 | 0.89 | 0.354 | 0.342", "0.75 | 1.34 | 0.806 | 0.091", "1.00 | 1.78 | 1.447 | 0.000", "1.31 | 2.34 | 2.523 | 0.156", "1.61 | 2.88 | 3.823 | 0.611", "1.92 | 3.42 | 5.425 | 1.408", "2.24 | 3.99 | (6.935) | 2.608"]}, "host_crystal": {"primitive_cell_Å": ["-4.7596 0.0000 0.0000", "2.3798 -4.1219 0.0000", "-2.3798 1.3740 4.3321"], "supercell_matrix": [[-2, -3, -1], [0, 2, -1], [3, 0, -1]], "nearest_image_Å": 12.7, "means_over_directions_in_r²SCAN": {"optical_permittivity": 3.1, "static_permittivity": 10.1, "mean_longitudinal_optical_phonon_meV": 108}, "masses_of_one_band_and_valley_in_HSE06": {"electron": {"density_of_states": 0.38, "harmonic_mean": 0.38}, "hole": {"density_of_states": 2.1, "harmonic_mean": 0.9}}}, "notes_on_the_results": {"notes_with_values_in_HSE06_unless_they_name_another_method": ["Te_O(-1) is never the lowest charge (a negative U), by at least 0.16 eV: 0 and -2 are equal at 7.80 eV from the valence band's edge."]}, "run_times": ["HSE06 relaxation and search for lower electronic states in our DFT code, 3 runs (190 atoms): 20 to 29 s each on one H100.", "HSE06 in our DFT code: both charges' relaxations, the points of both curves, and the searches for lower electronic states (190 atoms): 181 s on one H100.", "HSE06 relaxation of the perfect supercell, and band edges in the primitive cell, in our DFT code (190 atoms): 22 s on one H200.", "HSE06 electron–phonon couplings with the band edges in our DFT code (190 atoms): 118 s on one H100.", "DD-r²SCAN in our DFT code: both charges' relaxations, the points of both curves, and the searches for lower electronic states (190 atoms): 236 s on one H100.", "DD-r²SCAN relaxation of the perfect supercell, and band edges in the primitive cell, in our DFT code (190 atoms): 14 s on one H200.", "HISS in our DFT code: both charges' relaxations, the points of both curves, and the searches for lower electronic states (190 atoms): 216 s on one H100.", "HISS relaxation of the perfect supercell, and band edges in the primitive cell, in our DFT code (190 atoms): 28 s on one H200.", "r²SCAN in our DFT code: both charges' relaxations, the points of both curves, and the searches for lower electronic states (190 atoms): 686 s on 32 vCPUs (AMD EPYC 9755).", "r²SCAN relaxation of the perfect supercell, and band edges in the primitive cell, in our DFT code (190 atoms): 12 s on 32 vCPUs (AMD EPYC)."]}